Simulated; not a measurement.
{"formula": "Mn2TaSe4", "space_group": "P-1", "property": "magnetic ground state among collinear orders", "method": {"name": "r²SCAN", "program": "dft", "known_error": "On metals of V to Ni other than oxides and halides in our tests, it told rightly whether a magnet has a net moment or is an antiferromagnet in 82 of 96, made strong magnets' net moments 14% too large on average, and gave moments to 13 of 22 that have no magnetic order. Its competing phases and elements may have used any of our builds. Put on one zero, their energies agreed within 0.13 meV per atom in nine of ten, but about one magnetic run in fifty ended in another state."}, "notes": ["The moments are spins alone, and a site's is that within a sphere whose radius is about 0.4 of its atom's shortest bond.", "A label such as Mn1 counts that element's sites, in the structure's order.", "The values with spin–orbit coupling rest on a further run, with no atom moved and the spins started along c. All the others leave it out.", "The polarisation is averaged over about 0.1 eV.", "r²SCAN can give a metal moments that are too large, or that the real one lacks, and can choose the wrong order."], "caution": "Some of these results are doubtful; see the notes after them.", "values": {"magnetic_order": "ferrimagnetic", "kind_of_order_is_decided_in_this_method": true, "net_moment_μB_per_formula_unit": 0.0, "site_moments_μB": {"Mn1": 4.16, "Mn2": -4.24, "Ta": 0.05}, "spin_polarisation_at_fermi_level_percent": 95, "whole_band_gap_of_the_insulating_spin_eV": 0.47, "with_spin_orbit": {"sizes_of_spin_moments_μB": {"Mn": 4.2}}, "without_it_on_the_same_k_points": {"sizes_of_spin_moments_μB": {"Mn": 4.2}}, "list_of_orders_from_another_structure_or_filling": [{"order": "spins opposed in half of the Mn–Mn pairs at 3.46 Å, none at 5.72 Å, none at 6.17 Å and none at 6.68 Å", "energy_meV_per_magnetic_atom": -34}, {"order": "spins opposed in all of the Mn–Mn pairs at 3.46 Å, none at 5.72 Å, none at 6.17 Å and none at 6.68 Å", "energy_meV_per_magnetic_atom": -27}, {"order": "spins opposed in half of the Mn–Mn pairs at 3.46 Å, all at 5.72 Å, none at 6.17 Å and none at 6.68 Å", "energy_meV_per_magnetic_atom": -27}, {"order": "spins opposed in half of the Mn–Mn pairs at 3.46 Å, none at 5.72 Å, none at 6.17 Å and all at 6.68 Å", "energy_meV_per_magnetic_atom": -25}, {"order": "parallel spins", "energy_meV_per_magnetic_atom": 0}, {"order": "the ground state's order (spins opposed in half of the Mn–Mn pairs at 3.46 Å, none at 5.72 Å, all at 6.17 Å and none at 6.68 Å)", "energy_meV_per_magnetic_atom": 15.8}]}, "structure": {"cell": {"a": 6.622, "b": 7.098, "c": 7.425, "alpha": 74.53, "beta": 89.86, "gamma": 62.93}, "sites": [["Mn", "2i", 0.2025, 0.0224, 0.1373], ["Mn", "2i", 0.2128, 0.0433, 0.6084], ["Ta", "2i", 0.4956, 0.5018, 0.2115], ["Se", "2i", 0.0598, 0.7292, 0.1865], ["Se", "2i", 0.0723, 0.7275, 0.6933], ["Se", "2i", 0.4656, 0.2241, 0.0709], ["Se", "2i", 0.4681, 0.2565, 0.5601]], "relaxed_in": "r²SCAN", "starting_structure": "a calculated one from the Alexandria database"}, "ground_state": {"method": "r²SCAN", "program": "dft", "energy_above_hull_meV_per_atom": 110}, "notes_on_the_results": {"notes": ["By their coarse meshes of k-points, the list's energies can be several meV off.", "The runs in the list of orders had another structure, spin state or filling of the orbitals than the ground state, so their energies don't measure the coupling of its spins.", "The crystal's relaxation began in space group C2/m with 7 atoms in the primitive cell, and didn't keep that symmetry.", "Spins are opposed in all of the Mn1–Mn2 pairs at 3.47 Å and in all at 3.54 Å.", "This is the lowest state found from 13 collinear starts. The list's distances and energies, per Mn, are from rougher runs with fewer k-points, on the structure to which parallel spins first relaxed. With the two compared states relaxed and with the full k-points, this state lies 60 meV per Mn below parallel spins. The order that is lowest in the list was relaxed too, and ended clearly higher. The list leaves out further states, from −23 up.", "This order ends lower than in the list, after a relaxation that strains the crystal by up to 1.8% and shifts atoms by up to 0.28 Å.", "Parallel spins gain 23 meV per Mn by a distortion that changes the crystal's symmetry, to which an opposed order led, and the comparison allows for that.", "It is a half-metal, with its gap in the spin of the negative moments.", "The ground state's bands, in r²SCAN, touch or overlap only slightly, and that functional can close a real gap."]}}